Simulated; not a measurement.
{"material": "SnSe₂ on Mo₀.₂₅W₀.₇₅Te₂", "family": "stacked monolayers of unlike semiconductors", "design": {"first": "Mo0.25W0.75Te2", "second": "SnSe2"}, "what": "The band offsets of one monolayer on another. The barrier for an electron is the second sheet's conduction edge less the first's, and for a hole the first's valence edge less the second's. Where a sheet's two faces are of different elements, the one named last faces the other sheet. A polar sheet's free structure may be given either way up. No sheet's stability was tested. Structures are Cartesian, in Å.", "method": "Each free sheet is relaxed in r²SCAN+rVV10 within its structure type, after a rough relaxation in PBEsol. Its band edges against the vacuum are HSE06's, with r²SCAN's shift by spin–orbit coupling. A slightly strained common cell, relaxed in r²SCAN+rVV10, adds the dipole that joining makes. It stands for a twisted or incommensurate stack, on which the spacing and binding depend. The sheets' mixing of states and screening of each other are left out, as are excitons, and an alloy is one ordered cell. All is in VASP, without spin polarisation.", "check_against_measurements": {"summary": "No barrier for electrons was scored against a measurement in this family. Five between dichalcogenides of Mo, W or Pt were missed by 0.07 eV on average (Baranowski 2017, Li 2021, Catanzaro 2023, Zhao 2024, Zhang 2025). The one that was found for another sheet, from MoS₂ into BN, is converted from two measurements for holes that disagree (Xing 2020, Huberich 2026), and the calculation is 1.3 eV under their mean. The barrier for holes failed its check, mostly through doubtful measurements that it missed by up to 2.8 eV, as from WSe₂ into SnS₂ (Zribi 2019). It was 0.4 to 0.5 eV too small into BN from three dichalcogenides (Ulstrup 2019, Sushko 2020, Magorrian 2022), and 0.4 too large from MoSe₂ into PbI₂ (Xiao 2020). From WS₂ into GaS it is 0.97 eV, against 0.58 for stoichiometric GaS and 0.92 for a sulphur-poor film (Lu 2021). The least change below is a guess from those misses. No binding energy was checked.", "properties": {"barrier for electrons": {"bar": "unchecked", "least_change_taken_as_resolved": "0.6 eV"}}, "failed": {"barrier for holes": "an error in a change of 1.12 eV, against a bar of 0.35 and 1.07 for predicting no change, mostly through three doubtful measurements among nine"}}, "warnings": ["The telluride alloy is in its prismatic form. Grown crystals with over about 8% of W are distorted semimetals instead (Rhodes et al., arXiv:1610.02480)."], "caution": "Some of these results are doubtful; see the notes after them.", "first": {"name": "Mo0.25W0.75Te2", "formula": "MoW3Te8", "structure_type": "trigonal prisms, with the metals ordered in a 2×2 cell", "edges_against_the_facing_vacuum_eV": {"r2SCAN": {"valence": -4.885, "conduction": -3.723}, "HSE06": {"valence": -5.062, "conduction": -3.582}, "HSE06_with_spin_orbit_shift": {"valence": -4.825, "conduction": -3.601}}, "edges_in_this_cell's_zone": ["K", "K"], "gap_eV": 1.223, "least_direct_gap_eV": 1.223, "vacuum_rise_from_far_to_facing_side_eV": -0.0, "before_relaxing": {"symbols": ["Te", "Mo", "Te", "Te", "W", "Te", "Te", "W", "Te", "Te", "W", "Te"], "cell": [[7.1788, 0.0, 0.0], [-3.5894, 6.217023, 0.0], [0.0, 0.0, 17.58497]], "positions": [[0.0, 2.072341, 7.0], [0.0, 0.0, 8.792485], [0.0, 2.072341, 10.58497], [-1.7947, 5.180853, 7.0], [-1.7947, 3.108512, 8.792485], [-1.7947, 5.180853, 10.58497], [3.5894, 2.072341, 7.0], [3.5894, 0.0, 8.792485], [3.5894, 2.072341, 10.58497], [1.7947, 5.180853, 7.0], [1.7947, 3.108512, 8.792485], [1.7947, 5.180853, 10.58497]]}, "relaxed": {"symbols": ["Te", "Mo", "Te", "Te", "W", "Te", "Te", "W", "Te", "Te", "W", "Te"], "cell": [[7.085691, 0.0, 0.0], [-3.542846, 6.136389, 0.0], [0.0, 0.0, 17.596653]], "positions": [[-0.0, 2.044153, 7.0], [-0.0, 0.0, 8.798326], [-0.0, 2.044153, 10.596653], [-1.772557, 5.114312, 7.0], [-1.767593, 3.070406, 8.798326], [-1.772557, 5.114312, 10.596653], [3.542846, 2.045463, 7.002985], [-0.0, 6.131966, 8.798326], [3.542846, 2.045463, 10.593668], [1.772557, 5.114312, 7.0], [1.767593, 3.070406, 8.798326], [1.772557, 5.114312, 10.596653]]}}, "second": {"name": "SnSe2", "formula": "SnSe2", "structure_type": "octahedra, like CdI₂", "edges_against_the_facing_vacuum_eV": {"r2SCAN": {"valence": -6.34, "conduction": -5.214}, "HSE06": {"valence": -6.574, "conduction": -5.08}, "HSE06_with_spin_orbit_shift": {"valence": -6.52, "conduction": -5.068}}, "edges_in_this_cell's_zone": ["Γ", "M"], "gap_eV": 1.452, "least_direct_gap_eV": 1.83, "vacuum_rise_from_far_to_facing_side_eV": -0.0, "before_relaxing": {"symbols": ["Se", "Sn", "Se"], "cell": [[3.7037, 0.0, 0.0], [-1.85185, 3.207498, 0.0], [0.0, 0.0, 16.922763]], "positions": [[-0.0, 2.138332, 7.0], [0.0, 0.0, 8.461381], [1.85185, 1.069166, 9.922763]]}, "relaxed": {"symbols": ["Se", "Sn", "Se"], "cell": [[3.819432, 0.0, 0.0], [-1.909716, 3.307725, 0.0], [0.0, 0.0, 17.158352]], "positions": [[-0.0, 2.20515, 7.0], [-0.0, 0.0, 8.579176], [1.909716, 1.102575, 10.158352]]}}, "alignment": "type II or III, which this method doesn't settle. In the free sheets the conduction edge of SnSe₂ is 0.24 eV below the valence edge of Mo₀.₂₅W₀.₇₅Te₂, and with the dipole it is 0.14 eV above", "barriers_from_first_into_second_eV": {"electron": -1.078, "hole": 1.307}, "stack": {"principal_strains": [[-0.014, -0.014], [0.0146, 0.0146]], "spacing_A": 3.684, "rigid_binding_meV_per_A2": 15.4, "rise_of_second_sheet_by_the_dipole_eV": 0.388, "before_relaxing": {"symbols": ["Te", "Mo", "Te", "Te", "W", "Te", "Te", "W", "Te", "Te", "W", "Te", "Te", "Mo", "Te", "Te", "W", "Te", "Te", "W", "Te", "Te", "W", "Te", "Te", "Mo", "Te", "Te", "W", "Te", "Te", "W", "Te", "Te", "W", "Te", "Te", "Mo", "Te", "Te", "W", "Te", "Te", "W", "Te", "Te", "W", "Te", "Se", "Sn", "Se", "Se", "Sn", "Se", "Se", "Sn", "Se", "Se", "Sn", "Se", "Se", "Sn", "Se", "Se", "Sn", "Se", "Se", "Sn", "Se", "Se", "Sn", "Se", "Se", "Sn", "Se", "Se", "Sn", "Se", "Se", "Sn", "Se", "Se", "Sn", "Se", "Se", "Sn", "Se"], "cell": [[13.972703, 0.0, 0.0], [-6.986352, 12.100716, 0.0], [0.0, 0.0, 24.184005]], "positions": [[0.0, 2.015494, 7.0], [0.0, 0.0, 8.798326], [0.0, 2.015494, 10.596653], [-1.747706, 5.04261, 7.0], [-1.742812, 3.02736, 8.798326], [-1.747706, 5.04261, 10.596653], [3.493176, 2.016786, 7.002985], [0.0, 6.045997, 8.798326], [3.493176, 2.016786, 10.593668], [1.747706, 5.04261, 7.0], [1.742812, 3.02736, 8.798326], [1.747706, 5.04261, 10.596653], [-3.493176, 8.065853, 7.0], [-3.493176, 6.050358, 8.798326], [-3.493176, 8.065853, 10.596653], [-5.240882, 11.092969, 7.0], [-5.235988, 9.077718, 8.798326], [-5.240882, 11.092969, 10.596653], [0.0, 8.067144, 7.002985], [-3.493176, 12.096355, 8.798326], [0.0, 8.067144, 10.593668], [-1.74547, 11.092969, 7.0], [-1.750364, 9.077718, 8.798326], [-1.74547, 11.092969, 10.596653], [6.986351, 2.015494, 7.0], [6.986351, 0.0, 8.798326], [6.986351, 2.015494, 10.596653], [5.238645, 5.04261, 7.0], [5.24354, 3.02736, 8.798326], [5.238645, 5.04261, 10.596653], [10.479528, 2.016786, 7.002985], [6.986352, 6.045997, 8.798326], [10.479528, 2.016786, 10.593668], [8.734058, 5.04261, 7.0], [8.729163, 3.02736, 8.798326], [8.734058, 5.04261, 10.596653], [3.493175, 8.065853, 7.0], [3.493175, 6.050358, 8.798326], [3.493175, 8.065853, 10.596653], [1.745469, 11.092969, 7.0], [1.750364, 9.077718, 8.798326], [1.745469, 11.092969, 10.596653], [6.986352, 8.067144, 7.002985], [3.493175, 12.096355, 8.798326], [6.986352, 8.067144, 10.593668], [5.240882, 11.092969, 7.0], [5.235987, 9.077718, 8.798326], [5.240882, 11.092969, 10.596653], [9.98341, 1.411099, 17.184005], [11.595644, 2.962473, 15.604829], [9.445998, 3.583023, 14.025653], [7.296351, 4.203572, 17.184005], [8.908586, 5.754946, 15.604829], [6.758939, 6.375496, 14.025653], [6.221528, 0.480275, 17.184005], [7.833763, 2.031649, 15.604829], [5.684116, 2.652198, 14.025653], [4.609293, 6.996045, 17.184005], [6.221528, 8.547419, 15.604829], [4.071881, 9.167968, 14.025653], [3.53447, 3.272748, 17.184005], [5.146705, 4.824122, 15.604829], [2.997058, 5.444671, 14.025653], [-4.526706, 11.650167, 17.184005], [4.071881, 1.100824, 15.604829], [1.922235, 1.721374, 14.025653], [1.922234, 9.788518, 17.184005], [3.534469, 11.339892, 15.604829], [1.384823, 11.960441, 14.025653], [0.847411, 6.065221, 17.184005], [2.459646, 7.616595, 15.604829], [0.309999, 8.237144, 14.025653], [-0.227412, 2.341923, 17.184005], [1.384823, 3.893297, 15.604829], [-0.764824, 4.513847, 14.025653], [5.684116, 10.719342, 17.184005], [0.31, 0.17, 15.604829], [12.133056, 0.79055, 14.025653], [-1.839647, 8.857694, 17.184005], [-0.227412, 10.409068, 15.604829], [-2.377059, 11.029617, 14.025653], [11.058233, 5.134396, 17.184005], [-1.302235, 6.68577, 15.604829], [-3.451882, 7.30632, 14.025653], [8.371174, 7.926869, 17.184005], [-3.989294, 9.478243, 15.604829], [7.833762, 10.098793, 14.025653]]}, "relaxed": {"symbols": ["Te", "Mo", "Te", "Te", "W", "Te", "Te", "W", "Te", "Te", "W", "Te", "Te", "Mo", "Te", "Te", "W", "Te", "Te", "W", "Te", "Te", "W", "Te", "Te", "Mo", "Te", "Te", "W", "Te", "Te", "W", "Te", "Te", "W", "Te", "Te", "Mo", "Te", "Te", "W", "Te", "Te", "W", "Te", "Te", "W", "Te", "Se", "Sn", "Se", "Se", "Sn", "Se", "Se", "Sn", "Se", "Se", "Sn", "Se", "Se", "Sn", "Se", "Se", "Sn", "Se", "Se", "Sn", "Se", "Se", "Sn", "Se", "Se", "Sn", "Se", "Se", "Sn", "Se", "Se", "Sn", "Se", "Se", "Sn", "Se", "Se", "Sn", "Se"], "cell": [[13.972703, 0.0, 0.0], [-6.986352, 12.100716, 0.0], [0.0, 0.0, 24.458657]], "positions": [[-0.00024, 2.013988, 7.007196], [0.000124, 0.000545, 8.827699], [-0.001276, 2.01543, 10.651559], [-1.750676, 5.041947, 7.003235], [-1.743022, 3.028511, 8.826721], [-1.755765, 5.048297, 10.642213], [3.494104, 2.018195, 7.010403], [-0.002409, 6.042303, 8.818707], [3.498393, 2.016364, 10.644169], [1.749469, 5.041338, 7.004331], [1.742096, 3.026466, 8.826653], [1.742268, 5.041035, 10.645431], [-3.495659, 8.064855, 7.000834], [-3.496308, 6.052686, 8.821177], [-3.493106, 8.073136, 10.635788], [-5.242658, 11.095165, 7.004725], [-5.236873, 9.081114, 8.822564], [-5.236717, 11.098158, 10.645584], [0.000332, 8.065631, 7.003142], [-3.490642, 12.096977, 8.821889], [-0.004578, 8.065059, 10.62502], [-1.743711, 11.095874, 7.0], [-1.751362, 9.079509, 8.812548], [-1.735886, 11.09361, 10.633377], [6.987415, 2.015976, 7.004903], [6.990525, 0.000677, 8.81908], [6.992571, 2.011649, 10.647833], [5.237954, 5.042899, 7.006562], [5.247145, 3.028004, 8.826784], [5.23665, 5.04173, 10.653292], [10.479543, 2.016939, 7.011379], [6.984725, 6.045684, 8.82742], [10.479393, 2.015811, 10.645575], [8.733511, 5.043489, 7.005579], [8.729025, 3.029732, 8.826762], [8.733969, 5.048727, 10.650029], [3.494718, 8.062499, 7.003754], [3.492438, 6.046935, 8.824901], [3.488183, 8.057432, 10.644489], [1.746427, 11.093777, 7.002155], [1.75191, 9.074939, 8.817055], [1.746808, 11.08538, 10.638997], [6.98519, 8.066762, 7.010601], [3.494773, 12.094057, 8.825388], [6.985612, 8.070289, 10.64515], [5.242813, 11.093169, 7.006719], [5.233551, 9.076664, 8.826367], [5.24225, 11.090401, 10.650715], [9.985219, 1.408835, 17.457306], [11.595673, 2.960323, 15.895701], [9.447196, 3.581498, 14.32397], [7.295917, 4.202241, 17.454818], [8.908079, 5.753706, 15.894818], [6.760104, 6.372362, 14.322298], [6.219605, 0.48053, 17.456531], [7.83448, 2.031397, 15.895028], [5.677347, 2.65362, 14.3237], [4.611862, 6.998417, 17.455597], [6.222379, 8.54851, 15.894185], [4.073337, 9.177657, 14.326662], [3.531325, 3.274126, 17.45618], [5.146289, 4.823945, 15.892273], [3.004104, 5.449082, 14.32652], [-4.530062, 11.65306, 17.458483], [4.070029, 1.102991, 15.896431], [1.919769, 1.718072, 14.322464], [1.92506, 9.78993, 17.458657], [3.536899, 11.340007, 15.896941], [1.377319, 11.971063, 14.331018], [0.846958, 6.064472, 17.457129], [2.461419, 7.616317, 15.89783], [0.316065, 8.241373, 14.340089], [-0.229298, 2.341239, 17.458424], [1.38321, 3.8919, 15.896099], [-0.752607, 4.510584, 14.327634], [5.686271, 10.721643, 17.45686], [0.309821, 0.171874, 15.896059], [12.133168, 0.79345, 14.322045], [-1.840293, 8.857209, 17.457731], [-0.225866, 10.409593, 15.901046], [-2.387546, 11.025946, 14.336345], [-2.914155, 5.129701, 17.457203], [-1.302984, 6.683716, 15.90025], [-3.449008, 7.294536, 14.334264], [8.372423, 7.927561, 17.455923], [-3.990874, 9.480322, 15.898923], [7.827944, 10.092459, 14.324977]]}}, "notes_on_the_results": {"warnings": ["Whatever its alignment is said to be, the junction has next to no gap, by HSE06's or r²SCAN's edges or at the k-points of the strained stack. Electrons can then cross between the sheets, which the stack's coarse k-mesh counts badly, so the dipole, the barriers and the type of alignment are unreliable."]}, "run_times": ["r²SCAN+rVV10 relaxation of a free sheet in VASP, on 5×5 k-points (12 atoms): 1,601 s on 16 vCPUs (AMD EPYC).", "r²SCAN and HSE06 bands of a free sheet in VASP, on 6×6 k-points (12 atoms): 385 s on 60 vCPUs (Intel Xeon).", "r²SCAN bands of a free sheet with spin–orbit coupling in VASP, on 6×6 k-points (12 atoms): 180 s on 60 vCPUs (Intel Xeon).", "r²SCAN+rVV10 relaxation of a free sheet in VASP, on 8×8 k-points (3 atoms): 211 s on 16 vCPUs (AMD EPYC).", "r²SCAN and HSE06 bands of a free sheet in VASP, on 12×12 k-points (3 atoms): 139 s on 16 vCPUs (Intel Xeon).", "r²SCAN bands of a free sheet with spin–orbit coupling in VASP, on 24×24 k-points (3 atoms): 206 s on 16 vCPUs (AMD EPYC).", "r²SCAN+rVV10 search for the stack's spacing in VASP, on 2×2 k-points (87 atoms): 3,321 s on 60 vCPUs (Intel Xeon).", "r²SCAN+rVV10 relaxation of the stack in VASP, on 2×2 k-points (87 atoms): 2,191 s on 60 vCPUs (Intel Xeon).", "r²SCAN+rVV10 energy and dipole of the stack in VASP, on 2×2 k-points (87 atoms): 1,539 s on 60 vCPUs (AMD EPYC).", "r²SCAN+rVV10 energy and dipole of the stack's lower sheet in VASP, on 2×2 k-points (48 atoms): 1,128 s on 60 vCPUs (AMD EPYC).", "r²SCAN+rVV10 energy and dipole of the stack's upper sheet in VASP, on 2×2 k-points (39 atoms): 611 s on 60 vCPUs (AMD EPYC)."]}